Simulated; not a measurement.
{"formula": "Li2In2SiSe6", "space_group": "Cc", "property": "relaxed structure and ground state", "method": {"name": "r²SCAN", "program": "VASP 6.6.1", "in_general": "The crystal is relaxed with density functional theory in VASP, a plane-wave PAW code, using r²SCAN, a meta-GGA functional, with spin. DFT starts from a learned potential's guess (PET-MAD or PET-OMat) where that lies near the starting structure, and from the starting structure too where the guess goes far. A few collinear magnetic orders are tried wherever a moment survives, and the relaxation keeps the starting symmetry unless such an order lowers it. All this is at 0 K, for perfectly ordered crystals, without zero-point energy, spin–orbit coupling, a Hubbard U or long-range dispersion forces. VASP gives the energies, forces and stresses, and our own optimiser moves the atoms and the cell, with the stress corrected for the finite cutoff."}, "structure": {"cell": {"a": 12.759, "b": 7.454, "c": 12.703, "beta": 109.7}, "sites": [["Li", "4a", 0, 0.1008, 0], ["Li", "4a", 0.2078, 0.2966, 0.6627], ["In", "4a", 0.0193, 0.4057, 0.3099], ["In", "4a", 0.3436, 0.0662, 0.0072], ["Si", "4a", 0.273, 0.2315, 0.2501], ["Se", "4a", 0.0151, 0.2558, 0.4937], ["Se", "4a", 0.1987, 0.2587, 0.0623], ["Se", "4a", 0.2039, 0.0179, 0.8026], ["Se", "4a", 0.2259, 0.4784, 0.3288], ["Se", "4a", 0.3946, 0.2328, 0.6205], ["Se", "4a", 0.4606, 0.2468, 0.3033]], "relaxed_in": "r²SCAN", "starting_structure": "a measured one from the Crystallography Open Database", "before_relaxation": {"space_group": "Cc", "cell": {"a": 12.621, "b": 7.379, "c": 12.58, "beta": 109.7}, "sites": [["Li", "4a", 0, 0.099, 0], ["Li", "4a", 0.2094, 0.312, 0.6569], ["In", "4a", 0.0208, 0.4053, 0.3112], ["In", "4a", 0.3433, 0.0672, 0.0079], ["Si", "4a", 0.2745, 0.2318, 0.2524], ["Se", "4a", 0.0157, 0.2563, 0.4948], ["Se", "4a", 0.1995, 0.2632, 0.0634], ["Se", "4a", 0.2034, 0.0186, 0.8032], ["Se", "4a", 0.2287, 0.4793, 0.3331], ["Se", "4a", 0.3962, 0.2323, 0.6213], ["Se", "4a", 0.4631, 0.2473, 0.3029]]}}, "values": {"volume_Å3_per_atom": 25.85, "density_g_per_cm3": 4.35, "formation_energy_eV_per_atom": -0.91, "cohesive_energy_eV_per_atom": 3.44, "band_gap_eV": 1.99, "least_direct_gap_eV": 1.99, "magnetic_order": "none"}, "measured": ["Measured at an unlisted temperature: a = 12.621 Å, b = 7.379 Å, c = 12.580 Å and β = 109.70° (Yin et al., Inorganic Chemistry, 2012; COD 4329225). The relaxed volume is 3.1% larger. In the measured cell, the relaxed fractional coordinates put every atom within 0.14 Å of its measured place."], "notes_on_the_results": {"notes": ["Relaxed Li₂In₂SiSe₆: space group Cc, 22 atoms in the primitive cell, 25.85 Å³ per atom, 4.35 g/cm³", "Neighbours: Li1 has 4 Se (1 at 2.63, 2 at 2.66 and 1 at 2.67 Å) [LiSe₄, with angles of 87 to 123°]. Li2 has 4 Se at 2.64 to 2.74 Å [LiSe₄, with angles of 89 to 121°]. In1 and In2 have 4 Se at 2.60 to 2.64 Å [InSe₄ tetrahedron, angles 92 to 118°]. Si has 4 Se (1 at 2.25, 2 at 2.26 and 1 at 2.27 Å) [SiSe₄ tetrahedron, angles 104 to 116°]. Se1 and Se5 have 2 In at 2.60 to 2.61 Å and 2 Li at 2.66 to 2.68 Å. Se2, Se3, Se4 and Se6 have 1 Si at 2.25 to 2.27 Å, 1 In at 2.61 to 2.64 Å and 1 Li at 2.63 to 2.74 Å. The shortest Li–Si distance is 3.70 Å, In–Si 3.71 Å and In–In 3.89 Å.", "DFT ends in this structure both from the starting structure and from a learned potential's guess.", "Formation energy: −0.910 eV per atom, from bcc Li (space group Im-3m), tetragonal In (space group I4/mmm), Si (space group Fd-3m) and trigonal Se (space group P3_121).", "Magnetism: no moments survive from a start with parallel spins.", "Band gap (r²SCAN): 1.99 eV, direct, at Γ."]}, "run_times": {"this_calculation": ["The learned potential PET-MAD, first guess at the structure, which DFT may not use (22 atoms): 19 s on 4 vCPUs (AMD EPYC).", "VASP, r²SCAN single point, 3 runs (22 atoms): from 2.9 min (15 k-points, spin-polarised, light settings) to 3.9 min (32 k-points) on 16 vCPUs (AMD EPYC), summing to 10 min.", "The learned potential PET-OMat, finite-difference Hessian to precondition DFT's relaxation, 2 runs (22 atoms): 17 s each on 4 vCPUs (AMD EPYC).", "VASP, r²SCAN relaxation, 2 runs (22 atoms): 7.0 min (15 k-points, 3 steps) and 9.3 min (9 k-points, 5 steps) on 16 vCPUs (AMD EPYC).", "VASP, r²SCAN single point with band energies (22 atoms, 18 k-points, bands at 59 k-points): 19 min on 16 vCPUs (AMD EPYC).", "Together these used 12 vCPU-hours."]}}